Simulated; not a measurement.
{"formula": "CaSnO3", "space_group": "Pnma", "property": "Raman spectrum", "method": {"name": "harmonic modes at Γ, from force constants, Born charges and Raman tensors by perturbation theory in r²SCAN, with Placzek's formula for a powder's areas at 532 nm and 300 K, off resonance", "program": "The DFT code, with our own scripts for the modes, their symmetries and their areas", "known_error": "In our tests on 40 insulators, half of 110 measured Raman lines were met within 1.4%, and nine in ten within 7%; the line of largest area was the one that is measured strongest in 8 of 10 crystals (whose spectra we took from memory), and no efficiency was set against a measured one."}, "notes": ["Strongest means of largest area. Widths aren't calculated, and a narrow line may stand taller.", "The values leave out spin–orbit coupling.", "The remaining notes are on the crystal's structure and ground state.", "The gap in r²SCAN is typically 20 to 30% too narrow, by our tests."], "caution": "Some of these results are doubtful; see the notes after them.", "values": {"lines_allowed_by_symmetry": 24, "strongest_line_cm-1": 362, "strongest_line_percent_of_area": 37, "strongest_line_efficiency_1e-9_per_cm_per_sr": 67, "total_efficiency_1e-9_per_cm_per_sr": 180, "lines": [{"frequency_cm-1": 158, "symmetry": "Ag", "area_percent_of_strongest": 3, "kinetic_energy_and_motion": "O 74%, Ca 26%"}, {"frequency_cm-1": 172, "symmetry": "B3g", "area_percent_of_strongest": 1, "kinetic_energy_and_motion": "Ca 75%, O 25%"}, {"frequency_cm-1": 173, "symmetry": "B1g", "area_percent_of_strongest": 2, "kinetic_energy_and_motion": "O 84%, Ca 16%"}, {"frequency_cm-1": 184, "symmetry": "Ag", "area_percent_of_strongest": 17, "kinetic_energy_and_motion": "Ca 89%"}, {"frequency_cm-1": 187, "symmetry": "B2g", "area_percent_of_strongest": "<1", "kinetic_energy_and_motion": "Ca 91%"}, {"frequency_cm-1": 223, "symmetry": "B2g", "area_percent_of_strongest": 7, "kinetic_energy_and_motion": "O 56%, Ca 44%"}, {"frequency_cm-1": 228, "symmetry": "B1g", "area_percent_of_strongest": 5, "kinetic_energy_and_motion": "Ca 63%, O 37%"}, {"frequency_cm-1": 256, "symmetry": "B2g", "area_percent_of_strongest": "<1", "kinetic_energy_and_motion": "Ca 58%, O 42%"}, {"frequency_cm-1": 264, "symmetry": "Ag", "area_percent_of_strongest": 9, "kinetic_energy_and_motion": "Ca 76%, O 24%"}, {"frequency_cm-1": 283, "symmetry": "Ag", "area_percent_of_strongest": 86, "kinetic_energy_and_motion": "O 100%"}, {"frequency_cm-1": 300, "symmetry": "B3g", "area_percent_of_strongest": 1, "kinetic_energy_and_motion": "O 75%, Ca 25%"}, {"frequency_cm-1": 351, "symmetry": "B1g", "area_percent_of_strongest": 5, "kinetic_energy_and_motion": "O 82%, Ca 18%"}, {"frequency_cm-1": 356, "symmetry": "B2g", "area_percent_of_strongest": "<1", "kinetic_energy_and_motion": "O 95%"}, {"frequency_cm-1": 362, "symmetry": "Ag", "area_percent_of_strongest": 100, "kinetic_energy_and_motion": "O 92%"}, {"frequency_cm-1": 426, "symmetry": "B2g", "area_percent_of_strongest": 2, "kinetic_energy_and_motion": "O 98%"}, {"frequency_cm-1": 435, "symmetry": "B3g", "area_percent_of_strongest": 8, "kinetic_energy_and_motion": "O 100%"}, {"frequency_cm-1": 439, "symmetry": "Ag", "area_percent_of_strongest": 12, "kinetic_energy_and_motion": "O 100%"}, {"frequency_cm-1": 473, "symmetry": "B2g", "area_percent_of_strongest": 1, "kinetic_energy_and_motion": "O 99%"}, {"frequency_cm-1": 498, "symmetry": "B1g", "area_percent_of_strongest": "<1", "kinetic_energy_and_motion": "O 100%; stretches Sn–O"}, {"frequency_cm-1": 499, "symmetry": "B3g", "area_percent_of_strongest": 2, "kinetic_energy_and_motion": "O 100%; stretches Sn–O"}, {"frequency_cm-1": 509, "symmetry": "Ag", "area_percent_of_strongest": "<1", "kinetic_energy_and_motion": "O 100%; stretches Sn–O"}, {"frequency_cm-1": 682, "symmetry": "B1g", "area_percent_of_strongest": 6, "kinetic_energy_and_motion": "O 97%; stretches Sn–O"}, {"frequency_cm-1": 711, "symmetry": "B2g", "area_percent_of_strongest": "<1", "kinetic_energy_and_motion": "O 100%; stretches Sn–O"}, {"frequency_cm-1": 725, "symmetry": "B3g", "area_percent_of_strongest": "<1", "kinetic_energy_and_motion": "O 100%; stretches Sn–O"}], "optical_modes_by_where_symmetry_allows_them": {"Raman": "7Ag + 5B1g + 7B2g + 5B3g", "infrared": "9B1u + 7B2u + 9B3u", "neither Raman nor infrared": "8Au"}, "mean_electronic_permittivity": 3.94}, "structure": {"cell": {"a": 5.684, "b": 7.894, "c": 5.513}, "sites": [["Ca", "4c", 0.0533, 0.25, 0.4859], ["Sn", "4a", 0, 0, 0], ["O", "4c", 0.4614, 0.25, 0.6036], ["O", "8d", 0.2013, 0.5543, 0.6979]], "relaxed_in": "r²SCAN", "starting_structure": "a measured one from the Crystallography Open Database"}, "ground_state": {"method": "r²SCAN", "program": "dft", "energy_above_hull_meV_per_atom": 0, "magnetic_order": "none"}, "notes_on_the_results": {"notes": ["This crystal's measured lines, matched by symmetry and order, are as quoted by Guennou et al. (arXiv:1006.4423).", "The line at 283 cm⁻¹ is 86% as strong as the strongest, so a small error could make them change places.", "A separate calculation of its harmonic spectrum, by frozen waves, found no imaginary mode at its own wavevectors."]}, "run_times": {"this_property": ["r²SCAN DFPT Γ-point phonons, permittivity and Born charges with their ground state (20 atoms, 36 k-points, further k-points of its own for the field's response): 36 s on 16 vCPUs (AMD EPYC).", "r²SCAN DFPT Raman tensors and χ⁽²⁾ with their ground state (20 atoms, 18 k-points, 60-point k-mesh for the density and further k-points of its own for the field's response): 80 s on 16 vCPUs (AMD EPYC).", "Together these used 31 vCPU-minutes."]}}